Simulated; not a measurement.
{"formula": "Cs2Ag2ZrS4", "space_group": "C222", "property": "orbital make-up of the electronic states", "method": {"name": "r²SCAN+rVV10, with Löwdin's projections of the states", "program": "our DFT code", "known_error": "In our tests on 61 crystals, our DFT code and VASP agreed within 0.05 eV on a centre and 1 point on a share nine times in ten, but another choice of orbitals often changes a share by 10 to 60% of itself, and typically moves a centre by 0.1 eV, or by 0.3 for an early metal's d and 0.7 for a metal's p."}, "notes": ["Our DFT code projects the states on free atoms' orbitals, made orthogonal by Löwdin's method, and our own script averages over energy, so counts and shares are approximate.", "A shell's centre is the mean energy of the middle 80% of its filled states, over all its element's atoms, and its marks are the means around their 10% and 90% points. Its count includes its share of the bonds, so a formally empty shell has one too.", "Energies are from the valence-band top, and states are counted down to −12 eV, or −17 for Cs 5p, Zr 4d and S 3p. A shell may have gaps between its marks, so its centre is a mean and needn't be a level. Weight in a distant band can pull a mark far out, and the centre too.", "The shares of the highest filled and the lowest empty state are means over any states that are degenerate with them. Those within 0.3 eV can differ, since a flatter band nearby can outweigh that state.", "The empty d shell of Cs isn't projected on, so the other atoms' shares take in part of that weight.", "These states are calculated without spin–orbit coupling, which would split Cs 5p.", "The remaining notes are on the crystal's structure and ground state.", "r²SCAN+rVV10 puts Cu's and Ag's filled d levels too high, so such a compound's gap is typically 0.6 to 1.1 eV too narrow, and can close."], "caution": "Some of these results are doubtful; see the notes after them.", "values": {"filled_shells": {"Cs 5p": {"electrons_per_atom": 6.0, "centre_eV": -8.14, "lower_mark_eV": -8.4, "upper_mark_eV": -7.8}, "Ag 4d": {"electrons_per_atom": 9.8, "centre_eV": -3.33, "lower_mark_eV": -4.3, "upper_mark_eV": -1.3}, "Zr 4d": {"electrons_per_atom": 2.9, "centre_eV": null, "lower_mark_eV": null, "upper_mark_eV": -1.2}, "S 3p": {"electrons_per_atom": 4.9, "centre_eV": -2.13, "lower_mark_eV": -4.2, "upper_mark_eV": -0.5}}, "shares_within_0.3_eV_of_the_valence_band_top_percent": {"S 3p": 74, "Ag 4d": 22, "Zr 4d": 1, "the rest": 3}, "shares_within_0.3_eV_of_the_conduction_band_bottom_percent": {"Zr 4d": 39, "S 3p": 13, "Ag 4d": 1, "the rest": 46}, "shares_of_the_highest_filled_state_percent": {"S 3p": 72, "Ag 4d": 26, "the rest": 2}, "shares_of_the_lowest_empty_state_percent": {"Zr 4d": 46, "S 3p": 13, "Ag 4d": 1, "the rest": 41}}, "structure": {"cell": {"a": 6.103, "b": 13.83, "c": 6.093}, "sites": [["Cs", "4k", 0.25, 0.25, 0.2725], ["Ag", "2a", 0, 0, 0], ["Ag", "2c", 0.5, 0, 0.5], ["Zr", "2b", 0, 0.5, 0], ["S", "8l", 0.2291, 0.3977, 0.7723]], "relaxed_in": "r²SCAN+rVV10", "starting_structure": "a calculated one, made by putting other elements into a structure from the Materials Project or the Crystallography Open Database and relaxing it with the learned potential PET-OMat"}, "ground_state": {"method": "r²SCAN+rVV10", "program": "our DFT code", "energy_above_hull_meV_per_atom": 3, "magnetic_order": "none"}, "notes_on_the_results": {"notes": ["Part of Zr 4d lies far down, among the s bands, which pull its lower mark down to −8.8 eV, and can pull its centre too, which comes out at −2.68 eV, so neither is given as a value.", "The highest energy at which Cs 5p holds most of the states is −7.79 eV, and the next band begins 3.20 eV above that.", "The rest of the states lies in shells that aren't named, such as most elements' outer s, or in no orbital, as between the atoms. At the conduction-band bottom it is so large that the named shells are a poor description. Most metals' empty p shells aren't projected on, so their neighbours' counts and shares take in part of that weight."]}, "run_times": {"this_property": ["Our DFT code, r²SCAN+rVV10 single point with density of states (9 atoms, 100 k-points, 900-point k-mesh for the density of states): 42 s on 16 vCPUs (Intel Xeon)."]}}